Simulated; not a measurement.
{"series": "ZnO with 12 X on cation sites, in a cell of 48 formula units, as a film at +2% strain", "what_changes": "the element X", "about": "These values are gathered from the members' own records, and the series may have further members that aren't given here. A pair of members is compared in the methods that have both. The methods disagree on it if two put it in opposite orders, each by more than any stated margin, and it's otherwise too close to tell if one is within that margin. Signs are counted likewise. A percentage is null where the mean size is within the margin. Agreement between methods doesn't show that they're right.", "quantities": [{"quantity": "the wurtzite phase's gap, in eV", "methods_and_checks": ["DFT, from structures that the learned potential PET-MAD proposed. Each semilocal functional has its own relaxations, and any other method is a single point on those of r²SCAN+rVV10. A film is a bulk cell, strained from its own composition's stress-free wurtzite phase. The gap counts a defect's level. The nearest checks against measurements follow. The HSE06 gap, against AlScN, AlBN, AlYN and ZnMgO films: 12% off on 13 values (mark 10%); the changes are 39% off; 7 of 8 go the right way. This missed our marks."], "members": [{"member": "Be", "r²SCAN+rVV10": 2.08, "r²SCAN": 2.11, "PBEsol": 1.55, "LDA": 1.68, "HSE06": 3.4}, {"member": "Ca", "r²SCAN+rVV10": 1.86, "r²SCAN": 1.89, "PBEsol": 1.39, "LDA": 1.49, "HSE06": 3.1}, {"member": "Cd", "r²SCAN+rVV10": 0.8, "r²SCAN": 0.84, "PBEsol": 0.35, "LDA": 0.4, "HSE06": 2.03}], "agreement": {"margin": 0.03, "all methods": {"on_each_member's_sign": {"agree": 3, "disagree": 0}, "on_each_pair's_order": {"agree": 3, "disagree": 0}}, "r²SCAN against r²SCAN+rVV10": {"on_each_member's_sign": {"agree": 3, "disagree": 0}, "on_each_pair's_order": {"agree": 3, "disagree": 0}, "mean_difference": 0.0333, "mean_absolute_difference_as_percent_of_the_mean_size": 2.1, "mean_absolute_difference_in_changes_between_members_as_percent_of_their_mean_size": 0.8}, "PBEsol against r²SCAN+rVV10": {"on_each_member's_sign": {"agree": 3, "disagree": 0}, "on_each_pair's_order": {"agree": 3, "disagree": 0}, "mean_difference": -0.483, "mean_absolute_difference_as_percent_of_the_mean_size": 30.6, "mean_absolute_difference_in_changes_between_members_as_percent_of_their_mean_size": 6.2}, "LDA against r²SCAN+rVV10": {"on_each_member's_sign": {"agree": 3, "disagree": 0}, "on_each_pair's_order": {"agree": 3, "disagree": 0}, "mean_difference": -0.39, "mean_absolute_difference_as_percent_of_the_mean_size": 24.7, "mean_absolute_difference_in_changes_between_members_as_percent_of_their_mean_size": 2.3}, "HSE06 against r²SCAN+rVV10": {"on_each_member's_sign": {"agree": 3, "disagree": 0}, "on_each_pair's_order": {"agree": 3, "disagree": 0}, "mean_difference": 1.26, "mean_absolute_difference_as_percent_of_the_mean_size": 80.0, "mean_absolute_difference_in_changes_between_members_as_percent_of_their_mean_size": 7.0}}}, {"quantity": "the barrier to uniform reversal by the layered hexagonal structure, in meV per formula unit", "methods_and_checks": ["DFT, from structures that the learned potential PET-MAD proposed. Each semilocal functional has its own relaxations, and any other method is a single point on those of r²SCAN+rVV10. A film is a bulk cell, strained from its own composition's stress-free wurtzite phase. A barrier is its top over the starting state, so it leaves out the larger climb from any lower structure on the way. Barriers have no measured values. The nearest checks against measurements follow, for r²SCAN+rVV10. The steepest slope of a uniform reversal's energy against its polarisation, in stress-free cells, against alloy films' coercive fields: 4.0 times as large on 9 values (mark 50%). This missed our marks. In clamped AlScN it's 6 times. Films switch by nuclei and moving walls. That slope's relative changes, against those of coercive fields: the changes are 39% off; 12 of 14 go the right way. This met our marks."], "members": [{"member": "Be", "r²SCAN+rVV10": 180.1, "r²SCAN": 175.8, "PBEsol": 181.6, "LDA": 198.2, "HSE06": 187.0}, {"member": "Ca", "r²SCAN+rVV10": 90.6, "r²SCAN": 98.2, "PBEsol": 99.4, "LDA": 100.9, "HSE06": 121.0}, {"member": "Cd", "r²SCAN+rVV10": 136.2, "r²SCAN": 140.7, "PBEsol": 143.1, "LDA": 152.2, "HSE06": 174.4}], "agreement": {"margin": 2.0, "all methods": {"on_each_member's_sign": {"agree": 3, "disagree": 0}, "on_each_pair's_order": {"agree": 3, "disagree": 0}}, "r²SCAN against r²SCAN+rVV10": {"on_each_member's_sign": {"agree": 3, "disagree": 0}, "on_each_pair's_order": {"agree": 3, "disagree": 0}, "mean_difference": 2.6, "mean_absolute_difference_as_percent_of_the_mean_size": 4.0, "mean_absolute_difference_in_changes_between_members_as_percent_of_their_mean_size": 13.3}, "PBEsol against r²SCAN+rVV10": {"on_each_member's_sign": {"agree": 3, "disagree": 0}, "on_each_pair's_order": {"agree": 3, "disagree": 0}, "mean_difference": 5.73, "mean_absolute_difference_as_percent_of_the_mean_size": 4.2, "mean_absolute_difference_in_changes_between_members_as_percent_of_their_mean_size": 8.2}, "LDA against r²SCAN+rVV10": {"on_each_member's_sign": {"agree": 3, "disagree": 0}, "on_each_pair's_order": {"agree": 3, "disagree": 0}, "mean_difference": 14.8, "mean_absolute_difference_as_percent_of_the_mean_size": 10.9, "mean_absolute_difference_in_changes_between_members_as_percent_of_their_mean_size": 8.7}, "HSE06 against r²SCAN+rVV10": {"on_each_member's_sign": {"agree": 3, "disagree": 0}, "on_each_pair's_order": {"agree": 3, "disagree": 0}, "mean_difference": 25.2, "mean_absolute_difference_as_percent_of_the_mean_size": 18.6, "mean_absolute_difference_in_changes_between_members_as_percent_of_their_mean_size": 35.0}}}, {"quantity": "the barrier on the lowest free path found, in meV per formula unit", "methods_and_checks": ["DFT, from structures that the learned potential PET-MAD proposed. Each semilocal functional has its own relaxations, and any other method is a single point on those of r²SCAN+rVV10. A film is a bulk cell, strained from its own composition's stress-free wurtzite phase. A barrier is its top over the starting state, so it leaves out the larger climb from any lower structure on the way. On a free path the rows of atoms needn't reverse in step, so its barrier depends on the cell's size. The main method is r²SCAN+rVV10. The other methods have only the saddle that is highest in the main one. Barriers have no measured values. The nearest checks against measurements follow, for r²SCAN+rVV10. The steepest slope of a uniform reversal's energy against its polarisation, in stress-free cells, against alloy films' coercive fields: 4.0 times as large on 9 values (mark 50%). This missed our marks. In clamped AlScN it's 6 times. Films switch by nuclei and moving walls. That slope's relative changes, against those of coercive fields: the changes are 39% off; 12 of 14 go the right way. This met our marks."], "members": [{"member": "Be", "r²SCAN+rVV10": 47.6, "r²SCAN": 44.8, "PBEsol": 44.3, "LDA": 49.7, "HSE06": 44.5}, {"member": "Ca", "r²SCAN+rVV10": 34.6, "r²SCAN": 33.2, "PBEsol": 32.9, "LDA": 36.0, "HSE06": 34.8}, {"member": "Cd", "r²SCAN+rVV10": 49.7, "r²SCAN": 46.2, "PBEsol": 45.0, "LDA": 50.5, "HSE06": 46.9}], "agreement": {"margin": 2.0, "all methods": {"on_each_member's_sign": {"agree": 3, "disagree": 0}, "on_each_pair's_order": {"agree": 2, "disagree": 0, "too_close_to_tell": 1}}, "r²SCAN against r²SCAN+rVV10": {"on_each_member's_sign": {"agree": 3, "disagree": 0}, "on_each_pair's_order": {"agree": 2, "disagree": 0, "too_close_to_tell": 1}, "mean_difference": -2.57, "mean_absolute_difference_as_percent_of_the_mean_size": 5.8, "mean_absolute_difference_in_changes_between_members_as_percent_of_their_mean_size": 13.9}, "PBEsol against r²SCAN+rVV10": {"on_each_member's_sign": {"agree": 3, "disagree": 0}, "on_each_pair's_order": {"agree": 2, "disagree": 0, "too_close_to_tell": 1}, "mean_difference": -3.23, "mean_absolute_difference_as_percent_of_the_mean_size": 7.4, "mean_absolute_difference_in_changes_between_members_as_percent_of_their_mean_size": 19.9}, "LDA against r²SCAN+rVV10": {"on_each_member's_sign": {"agree": 3, "disagree": 0}, "on_each_pair's_order": {"agree": 2, "disagree": 0, "too_close_to_tell": 1}, "mean_difference": 1.43, "mean_absolute_difference_as_percent_of_the_mean_size": 3.3, "mean_absolute_difference_in_changes_between_members_as_percent_of_their_mean_size": 8.6}, "HSE06 against r²SCAN+rVV10": {"on_each_member's_sign": {"agree": 3, "disagree": 0}, "on_each_pair's_order": {"agree": 3, "disagree": 0}, "mean_difference": -1.9, "mean_absolute_difference_as_percent_of_the_mean_size": 4.6, "mean_absolute_difference_in_changes_between_members_as_percent_of_their_mean_size": 21.9}}}, {"quantity": "the polarisation that reverses by the layered hexagonal structure, in μC/cm²", "methods_and_checks": ["DFT, from structures that the learned potential PET-MAD proposed. Each semilocal functional has its own relaxations, and any other method is a single point on those of r²SCAN+rVV10. A film is a bulk cell, strained from its own composition's stress-free wurtzite phase. The nearest checks against measurements follow, for r²SCAN+rVV10. The polarisation, against the remanent one of AlScN, AlBN, AlYN, AlGdN, GaScN and ZnMgO films: 7% off on 15 values (mark 10%); the changes are 37% off; 6 of 6 go the right way. This met our marks."], "members": [{"member": "Be", "r²SCAN+rVV10": 84.5, "r²SCAN": 84.3, "PBEsol": 85.0, "LDA": 87.2}, {"member": "Ca", "r²SCAN+rVV10": 59.0, "r²SCAN": 59.8, "PBEsol": 61.5, "LDA": 62.0}, {"member": "Cd", "r²SCAN+rVV10": 69.5, "r²SCAN": 69.5, "PBEsol": 70.8, "LDA": 72.5}], "agreement": {"margin": 0.3, "all methods": {"on_each_member's_sign": {"agree": 3, "disagree": 0}, "on_each_pair's_order": {"agree": 3, "disagree": 0}}, "r²SCAN against r²SCAN+rVV10": {"on_each_member's_sign": {"agree": 3, "disagree": 0}, "on_each_pair's_order": {"agree": 3, "disagree": 0}, "mean_difference": 0.2, "mean_absolute_difference_as_percent_of_the_mean_size": 0.5, "mean_absolute_difference_in_changes_between_members_as_percent_of_their_mean_size": 3.9}, "PBEsol against r²SCAN+rVV10": {"on_each_member's_sign": {"agree": 3, "disagree": 0}, "on_each_pair's_order": {"agree": 3, "disagree": 0}, "mean_difference": 1.43, "mean_absolute_difference_as_percent_of_the_mean_size": 2.0, "mean_absolute_difference_in_changes_between_members_as_percent_of_their_mean_size": 7.8}, "LDA against r²SCAN+rVV10": {"on_each_member's_sign": {"agree": 3, "disagree": 0}, "on_each_pair's_order": {"agree": 3, "disagree": 0}, "mean_difference": 2.9, "mean_absolute_difference_as_percent_of_the_mean_size": 4.1, "mean_absolute_difference_in_changes_between_members_as_percent_of_their_mean_size": 1.2}}}]}